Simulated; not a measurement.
{"formula": "KBiVCl6", "space_group": "P-31c", "property": "Bader charges", "method": {"name": "r²SCAN+U+rVV10 (U = 1 eV on V), with Bader's analysis of the density", "program": "our DFT code", "known_error": "In our tests on over 100 crystals, our DFT code's and VASP's mean charges of an element differed by 0.01 e in the median, and by about 0.3 e at most, in perchlorates, where our DFT code's match a calculation with all the electrons."}, "notes": ["A Bader charge is not an oxidation state: in a salt it's usually smaller, and in an alloy it also counts how the atoms share the space.", "Our own script averages the atoms' charges, and gives any maximum of the density on a bond between two like atoms of a non-metal or metalloid to those atoms.", "The values leave out spin–orbit coupling.", "The remaining notes are on the crystal's structure and ground state.", "In our tests on five chlorides and bromides, the gap in r²SCAN with a U was up to 1.5 eV too narrow.", "With spin–orbit coupling a gap in r²SCAN+U+rVV10 is usually too narrow, so it needn't be nearer the real one than the gap without.", "r²SCAN+U+rVV10 can choose the wrong magnetic order, or give one to a crystal that really has none."], "caution": "The crystal's structure or ground state is in some doubt; see the notes after the results.", "structure": {"cell": {"a": 6.778, "c": 13.124}, "sites": [["K", "2b", 0, 0, 0], ["Bi", "2c", "1/3", "2/3", 0.25], ["V", "2d", "2/3", "1/3", 0.25], ["Cl", "12i", 0.0242, 0.379, 0.6376]], "relaxed_in": "r²SCAN+U+rVV10 (U = 1 eV on V)", "starting_structure": "a calculated one from the Alexandria database"}, "values": {"mean_charges_e": {"K": 0.87, "Bi": 1.77, "V": 1.45, "Cl": -0.68}, "mean_basin_volumes_Å3": {"K": 21.5, "Bi": 20.4, "V": 11.5, "Cl": 33.7}}, "ground_state": {"method": "r²SCAN+U+rVV10", "program": "our DFT code", "energy_above_hull_meV_per_atom": 27, "magnetic_order": "ferromagnetic", "kind_of_order_is_decided_in_this_method": false}, "notes_on_the_results": {"notes": ["The basins leave out 2% of the cell, where the density is under 0.001 electrons per bohr³.", "The remaining notes are on the crystal's structure and ground state.", "The magnetic order is undecided, since the lowest states are too close to rank with confidence.", "The gap depends on the order: in r²SCAN+U+rVV10 and on the same k-points, another state, with opposed spins and no net moment, has a gap that is 0.06 eV wider."]}, "run_times": {"this_property": ["Our DFT code, r²SCAN+U+rVV10 single point with Bader charges (18 atoms, 75 k-points, spin-polarised): 36 s on 16 vCPUs (Intel Xeon)."]}}